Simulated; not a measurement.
{"formula": "CoCuAs", "space_group": "P4/nmm", "property": "orbital make-up of the electronic states", "method": {"name": "r²SCAN, with Löwdin's projections of the states", "program": "our DFT code", "known_error": "In our tests on 61 crystals, our DFT code and VASP agreed within 0.05 eV on a centre and 1 point on a share nine times in ten, but another choice of orbitals often changes a share by 10 to 60% of itself, and typically moves a centre by 0.1 eV, or by 0.3 for an early metal's d and 0.7 for a metal's p."}, "notes": ["Our DFT code projects the states on free atoms' orbitals, made orthogonal by Löwdin's method, and our own script averages over energy, so counts and shares are approximate.", "A shell's centre is the mean energy of the middle 80% of its filled states, over all its element's atoms, and its marks are the means around their 10% and 90% points. Its count includes its share of the bonds, so a formally empty shell has one too.", "Energies are from the Fermi level, and states are counted down to −12 eV, or −17 for As 4s and As 4p. A shell may have gaps between its marks, so its centre is a mean and needn't be a level. Weight in a distant band can pull a mark far out, and the centre too.", "Densities of states are of both spins, and are converged to about 5%, except beside narrow peaks and in dips. Those at the Fermi level are averaged over about 0.1 eV, so beside a steep edge they take in its tail.", "The rest of the states lies in shells that aren't named, such as most elements' outer s, or in no orbital, as between the atoms. Most metals' empty p shells aren't projected on, so their neighbours' counts and shares take in part of that weight.", "The remaining notes are on the crystal's structure and ground state.", "r²SCAN puts the magnetic metals Cr, Fe and Co too low in energy beside many of their compounds, so one that has been made can seem unstable, most of all where that element is among its competing phases.", "r²SCAN can give a metal moments that are too large, or that the real one lacks, and can choose the wrong order."], "structure": {"origin_choice": 2, "cell": {"a": 3.743, "c": 5.608}, "sites": [["Co", "2a", 0.75, 0.25, 0], ["Cu", "2c", 0.25, 0.25, 0.3174], ["As", "2c", 0.25, 0.25, 0.7452]], "relaxed_in": "r²SCAN", "starting_structure": "a calculated one from the Alexandria database"}, "values": {"filled_shells": {"Co 3d": {"electrons_per_atom": 8.0, "centre_eV": -2.02, "lower_mark_eV": -4.5, "upper_mark_eV": -0.6}, "Cu 3d": {"electrons_per_atom": 9.7, "centre_eV": -3.13, "lower_mark_eV": -4.6, "upper_mark_eV": -1.8}, "As 4s": {"electrons_per_atom": 1.7, "centre_eV": -12.23, "lower_mark_eV": -13.4, "upper_mark_eV": -6.3}, "As 4p": {"electrons_per_atom": 3.9, "centre_eV": -4.82, "lower_mark_eV": -7.0, "upper_mark_eV": -1.5}}, "states_at_the_fermi_level_per_eV_per_atom": 0.61, "mean_states_per_eV_per_atom_in_ranges_from_the_fermi_level": {"−1.5 to 0 eV": 0.96, "−0.3 to 0 eV": 0.59, "0 to 0.3 eV": 0.57, "0 to 1.5 eV": 0.5}, "shares_at_the_fermi_level_percent": {"Co 3d": 57, "As 4p": 23, "Cu 3d": 9, "As 4s": 2, "the rest": 9}, "states_at_the_fermi_level_per_eV_per_atom_of_its_element": {"Co 3d": 1.04, "Cu 3d": 0.16, "As 4s": 0.043, "As 4p": 0.42}}, "ground_state": {"method": "r²SCAN", "program": "our DFT code", "energy_above_hull_meV_per_atom": 97, "magnetic_order": "ferromagnetic"}, "notes_on_the_results": {"notes": ["Within 1.5 eV of the Fermi level the density of states, per eV and atom and averaged over about 0.1 eV, is highest (1.66) at −1.35 eV. Within 1.5 eV of the Fermi level it is lowest (0.32) at the upper end of that range."]}, "run_times": {"this_property": ["Our DFT code, r²SCAN single point with density of states (6 atoms, 700 k-points, 3,888-point k-mesh for the density of states, spin-polarised): 21 s on 16 vCPUs (AMD EPYC)."]}}